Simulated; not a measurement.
{"formula": "Rb6InP3S14", "space_group": "C2/c", "property": "point defect", "of": {"defect": "Rb vacancy", "site": ["Rb", "8f", 0.0932, 0.118, 0.0877]}, "method": {"name": "HSE06 supercell at one k-point, with the atoms held where r²SCAN+rVV10 left them after a search in PBEsol, and corrected for its size", "program": "VASP 6.6.1, with our DFT code for the band gap and the permittivities, and pydefect 0.10.1 for the correction", "known_error": "This sort of defect wasn't checked systematically, but donors' levels deeper than 0.1 eV were 0.3 eV from measured ones on average, and anion vacancies' 0.5 eV; it binds localised holes less deeply than our study in r²SCAN, by up to 2 eV in the widest gaps."}, "notes": ["The remaining notes are on the crystal's structure and ground state.", "The gap in r²SCAN+rVV10 is typically 20 to 30% too narrow, by our tests."], "caution": "Some of these results are doubtful; see the notes after them.", "structure": {"cell": {"a": 19.552, "b": 10.961, "c": 12.952, "beta": 107.24}, "sites": [["Rb", "8f", 0.0932, 0.118, 0.0877], ["Rb", "8f", 0.1171, 0.3183, 0.4891], ["Rb", "8f", 0.215, 0.1143, 0.852], ["In", "4e", 0, 0.632, 0.25], ["P", "4e", 0, 0.943, 0.25], ["P", "8f", 0.1938, 0.4678, 0.8294], ["S", "8f", 0.0435, 0.1756, 0.66], ["S", "8f", 0.0428, 0.4803, 0.1288], ["S", "8f", 0.075, 0.0473, 0.3519], ["S", "8f", 0.1257, 0.3921, 0.239], ["S", "8f", 0.1302, 0.3747, 0.9052], ["S", "8f", 0.2325, 0.3621, 0.7343], ["S", "8f", 0.233, 0.0707, 0.5667]], "relaxed_in": "r²SCAN+rVV10", "starting_structure": "a measured one from the Crystallography Open Database"}, "values": {"host_band_gap_eV": 3.06, "stable_charges": [0, -1], "further_charges_may_be_stable": true, "transition_levels": [{"charges": "0/-1", "above_valence_band_eV": null, "below_conduction_band_eV": null}]}, "ground_state": {"method": "r²SCAN+rVV10", "program": "our DFT code", "energy_above_hull_meV_per_atom": 0, "magnetic_order": "none"}, "notes_on_the_results": {"notes": ["Charges from +3 to −1 were calculated, in a supercell of 48 atoms whose images lie 11.0 Å apart. There, at one mean-value k-point, away from Γ, VASP relaxed ten defect structures with PBEsol, and then, with r²SCAN+rVV10, the best at each charge that the defect held. A relaxation stops, often at its first step in the second functional, once it is predicted to gain under 4 meV more in the first or 8 meV in the second, and that gain is counted. One that runs out of steps may have up to 50 meV left. The size correction (after Kumagai and Oba) uses a static permittivity of 6.1 to 8.3 by axis. Of three sites it is on the one that is lowest at a charge of +1, by 0.09 and 0.20 eV in PBEsol. Its other charges were started only there, and on another site its levels may differ.", "VASP then ran HSE06 on two of the defect's structures and on the perfect cell, with the atoms held. Those are the states that were stable in r²SCAN or might become so, and the hybrid hasn't tested any other charge. The valence-band top is the perfect cell's highest level, moved by r²SCAN's step from its k-point to the true top, and the gap of 3.1 eV is HSE06's by our DFT code.", "As the Fermi level rises through the gap, the defect's charge goes from 0 to −1. (0/−1) isn't settled: at a charge of 0, the study in r²SCAN, with self-interaction taken out, traps its hole, and the hybrid binds it less than that study does, and by under 0.6 eV if at all, on a structure from that study. It isn't known whether the defect can turn positive.", "Counting from the valence-band top, the study from r²SCAN+rVV10's energies, in the same gap, has (0/−1) at 0.89 eV. That study's energy at a charge of 0 isn't plain r²SCAN's, whose self-interaction tends to spread a carrier. The trapped hole's energy is taken from its orbital, as calculated in the same structure without that carrier.", "At a charge of −1, its 10 nearest S (at first 3.48 to 4.16 Å away) move by up to 0.2 Å outwards, and its 2 nearest P (at first 3.70 to 4.09 Å away) move about 0.1 Å outwards.", "With self-interaction taken out, the study in r²SCAN traps a hole 0.89 eV from the valence-band top, at a charge of 0. Methods can differ by half an eV or more on such a carrier, even on one structure.", "These further numbers aren't settled. A state at a charge of 0 isn't counted, since a carrier is bound less than in r²SCAN with its self-interaction taken out. If it is counted, then by HSE06's own states, at 0 and −1, (0/−1) lies 0.33 eV above the valence-band top. The energy of so spread a hole depends on the cell. At its one k-point, the perfect crystal's highest filled level lies 0.05 eV below the valence-band top, and the hole gains up to 0.10 eV by exchange with itself.", "No starting structure put a second hole into the first one's distortion, so a state with two may lie lower than any here, which would deepen its level or add one.", "HSE06 often makes so wide a gap too narrow, by a few tenths of an eV or, in the widest, by over 2 eV, so levels may lie further from one edge or both than is given, and one just inside the true gap may be missed."]}, "run_times": {"this_property": ["Our DFT code, r²SCAN single point, 2 runs (48 atoms): 12 s (15 k-points) and 24 s (30 k-points) on 16 vCPUs (AMD EPYC).", "Our DFT code, r²SCAN single point with band energies, 4 runs (48 atoms): from 16 s (15 k-points, bands at 6 k-points) to 37 s (18 k-points, bands at 4 k-points) on 16 vCPUs, summing to 1.8 min.", "Our DFT code, HSE06 single point with band energies (48 atoms, 4 k-points, bands at 1 k-point): 5.2 min on 32 vCPUs (Intel Xeon).", "Our DFT code, r²SCAN DFPT Γ-point phonons, permittivity and Born charges with their ground state (48 atoms, 15 k-points, further k-points of its own for the field's response): 9.5 min on 16 vCPUs (Intel Xeon).", "pydefect, finite-size charge corrections, 26 runs: 2 to 4 s each on 4 vCPUs, summing to 65 s.", "Its runs, timed or not, include those on the perfect crystal, and the semilocal search for the defect's structures."]}}